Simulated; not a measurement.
{"formula": "PrCrO3", "space_group": "Pnma", "property": "lattice thermal conductivity", "of": {"temperature_K": 300}, "method": {"name": "the phonons' Boltzmann equation with three-phonon, four-phonon and isotope scattering but none by spins, and wave-like tunnelling between branches, on forces from r²SCAN+U", "program": "Our DFT code, phono3py 4.13 and FourPhonon 1.3, with our own scripts for the force constants", "known_error": "In our test of r²SCAN near 300 K on 44 crystals that are bonded in three dimensions, it lay typically 13% above single crystals' measured values and 50% above polycrystals', and one in ten was off by a factor of 2. None of those was a metal or a magnet, or held hydrogen."}, "notes": ["The crystal is taken as perfectly ordered, and any mixing of its elements on one kind of site, as in a solid solution, would usually lower the conductivity, and greatly if their masses differ widely.", "The conductivity is a mean over directions, for the perfect lattice as it is at 0 K, whether or not that survives to this temperature.", "The force constants were fitted to the forces in 70 randomly displaced supercells, with Born charges found by perturbation theory in our DFT code with PBEsol+U, on the crystal as relaxed in that, with a U of 2.8 eV on Cr.", "The forces are those of the antiferromagnetic state that was calculated, at 0 K. Heat that the spins carry is left out, and so is their scattering of phonons. That scattering would lower the lattice's part, above all where the spins are disordered. In our test at 300 K, MnF₂, MnO and MnTe, and NiO and Fe₂O₃ with a U, came out at 0.7 to 1.4 times their measured conductivities, but Cr₂O₃ at 3.4 times.", "The strongest bonds set the cubic forces' share, which says little of a loosely held atom.", "The carriers' medians are weighted by the heat that each mode carries, and that of the free path needn't be the product of the other two. These medians follow whichever modes still carry the heat, so more scattering can raise them.", "Branches are counted from the lowest at each wavevector.", "The phonons' mesh has 315 wavevectors, and a listed mode's share of the heat is that of all its equivalent wavevectors together. The modes nearest Γ also stand for the longer waves that the mesh misses, so their shares, and those of the lowest frequencies, depend on the mesh.", "Tunnelling between branches is in the conductivity, and is left out of the shares of the heat and of the medians.", "The 4f levels of Pr, which scatter phonons and hold heat in a real crystal, are left out.", "An element's sites are numbered in the order in which the structure lists them.", "The heat capacity and the diffusivity too are the vibrations' alone.", "Wavevectors q are in the reciprocal axes of the conventional cell.", "Our tests of these vibrations against measurement had no crystal with a partly filled 4f shell in the core.", "The remaining notes are on the crystal's structure and ground state.", "Pr is calculated as trivalent, with its 4f electrons held in the core, so their moment and levels are left out. Its PAW file is pslibrary's, regenerated with an added f projector that was set by agreement with VASP.", "Pr's filled 4f level can really lie above the anions' bands, and narrow the gap greatly.", "In our tests on oxides, the gap in r²SCAN with a U missed measured ones by 0.5 eV on average, and was about as often too wide as too narrow.", "r²SCAN+U can choose the wrong magnetic order, or give one to a crystal that really has none."], "values": {"conductivity_W_per_m_K": 7.7, "conductivity_by_axis_W_per_m_K": {"a": 7.1, "b": 7.7, "c": 8.3}, "isotopically_pure_conductivity_W_per_m_K": 7.7, "conductivity_in_100_nm_grains_W_per_m_K": 4.3, "conductivity_by_axis_within_one_100_nm_grain_W_per_m_K": {"a": 4.2, "b": 4.2, "c": 4.4}, "frequency_below_which_heat_is_carried_in_100_nm_grains_cm-1": {"50%": 74, "90%": 305}, "percent_of_heat_by_the_lowest_three_branches_in_100_nm_grains": 63, "lattice_thermal_diffusivity_mm2_per_s": 2.8, "isochoric_heat_capacity_MJ_per_m3_K": 2.75, "heat_carriers": {"median_free_path_nm": 93, "median_speed_km_per_s": 3.4, "median_lifetime_ps": 23, "percent_of_heat_capacity_that_carries_half_the_heat": 0.39}, "frequency_below_which_heat_is_carried_cm-1": {"50%": 59, "90%": 250}, "percent_of_heat_by_frequency_cm-1": {"0 to 50": 38, "50 to 100": 44, "100 to 150": 4, "150 to 200": 1, "200 to 250": 4, "250 to 300": 4, "300 to 350": 2, "over 350": 4}, "percent_of_heat_by_branch": {"1": 26, "2": 28, "3": 25, "4": 1, "5": 2, "6": 1, "7 to 60": 17}, "modes_that_carry_the_most_heat": [{"branch": 3, "at": "q = (0, 0, 1/9)", "equivalent_wavevectors": 2, "frequency_cm-1": 46, "speed_km_per_s": 6.5, "lifetime_ps": 75, "percent_of_heat": 7.0}, {"branch": 3, "at": "q = (0, 1/5, 0)", "equivalent_wavevectors": 2, "frequency_cm-1": 59, "speed_km_per_s": 6.3, "lifetime_ps": 37, "percent_of_heat": 4.6}, {"branch": 3, "at": "q = (0, 1/5, 1/9)", "equivalent_wavevectors": 4, "frequency_cm-1": 73, "speed_km_per_s": 6.0, "lifetime_ps": 24, "percent_of_heat": 4.1}, {"branch": 3, "at": "q = (1/7, 0, 1/9)", "equivalent_wavevectors": 4, "frequency_cm-1": 71, "speed_km_per_s": 5.5, "lifetime_ps": 22, "percent_of_heat": 3.2}, {"branch": 1, "at": "q = (1/7, 0, 0)", "equivalent_wavevectors": 2, "frequency_cm-1": 34, "speed_km_per_s": 3.7, "lifetime_ps": 68, "percent_of_heat": 3.0}, {"branch": 1, "at": "q = (0, 1/5, 1/9)", "equivalent_wavevectors": 4, "frequency_cm-1": 41, "speed_km_per_s": 3.4, "lifetime_ps": 52, "percent_of_heat": 2.9}, {"branch": 2, "at": "q = (0, 0, 1/9)", "equivalent_wavevectors": 2, "frequency_cm-1": 27, "speed_km_per_s": 3.9, "lifetime_ps": 84, "percent_of_heat": 2.8}, {"branch": 2, "at": "q = (1/7, 1/5, 1/9)", "equivalent_wavevectors": 8, "frequency_cm-1": 54, "speed_km_per_s": 3.4, "lifetime_ps": 28, "percent_of_heat": 2.8}], "heat_capacity_weighted_anharmonic_linewidth_percent_of_frequency": 1.8, "cubic_forces_at_classical_thermal_displacements_percent_of_harmonic": 14, "four_phonon_percent_of_heat_carrying_phonons_scattering": 5, "tunnelling_percent_of_conductivity": 5}, "structure": {"cell": {"a": 5.507, "b": 7.748, "c": 5.474}, "sites": [["Pr", "4c", 0.0376, 0.25, 0.4914], ["Cr", "4a", 0, 0, 0], ["O", "4c", 0.4855, 0.25, 0.5748], ["O", "8d", 0.2165, 0.5403, 0.7163]], "relaxed_in": "r²SCAN+U (U = 1 eV on Cr)", "starting_structure": "a calculated one from the Materials Project"}, "ground_state": {"method": "r²SCAN+U", "program": "our DFT code", "energy_above_hull_meV_per_atom": 0, "magnetic_order_without_4f_moments": "antiferromagnetic"}, "notes_on_the_results": {"notes": ["The conductivity would be 5% higher without four-phonon scattering, and unchanged in the relaxation-time approximation.", "Our own correction for the longest sound waves, which phono3py's mesh samples poorly, gives 19% of the conductivity.", "The grains' walls are taken to scatter every phonon. The conductivity in grains includes 0.38 W/(m K) of tunnelling, which was calculated again with the walls' scattering added to the modes' widths. The values by axis within one grain include tunnelling.", "Tunnelling isn't calculated again for the mean values without four-phonon scattering and with one isotope of each element, but is held at 0.38 W/(m K).", "By the fitted force constants, the lowest optical mode at Γ is 91 cm⁻¹, moving the atoms mostly along a, with 89% of its kinetic energy on Pr and 11% on O (11% on O2); and the lowest mode of the waves that double the cell, at q = (0, 1/2, 0), is 70 cm⁻¹, moving the atoms mostly along a, with 77% of its kinetic energy on Pr and 13% on O (11% on O2). A mode can be low because its atoms are heavy, so these shares needn't show which atom is held most loosely.", "A separate calculation of its harmonic spectrum, by frozen waves, found no imaginary mode at its own wavevectors."]}, "run_times": {"this_property": ["Drawing of randomly displaced supercells: 2 s on 4 vCPUs (AMD EPYC).", "Our DFT code, r²SCAN+U single point, 74 runs (spin-polarised): from 15 s (60 atoms, 6 k-points) to 52 s (100 atoms, 2×2×2 k-mesh) on 16 vCPUs (AMD EPYC), summing to 36 min.", "Our DFT code, PBEsol+U single point (20 atoms, 36 k-points, spin-polarised): 19 s on 4 vCPUs (AMD EPYC).", "Our DFT code, PBEsol+U single point (20 atoms, 200 k-points, spin-polarised): 27 s on 16 vCPUs (AMD EPYC).", "Our DFT code, PBEsol+U relaxation (20 atoms, 36 k-points, spin-polarised, 6 steps): 36 s on 16 vCPUs (AMD EPYC).", "Our DFT code, PBEsol+U single point with band energies, 2 runs (20 atoms, 200 k-points, spin-polarised): 30 s (bands at 26 k-points) and 39 s (bands at 92 k-points) on 16 vCPUs (AMD EPYC).", "Our DFT code, PBEsol+U DFPT permittivity and Born charges with their ground state (20 atoms, 72 k-points, 288-point k-mesh for the field's response in a reduced basis, spin-polarised): 4.5 min on 16 vCPUs (AMD EPYC).", "phono3py and FourPhonon, phonon Boltzmann transport with three-phonon scattering and randomly sampled four-phonon processes, after a fit of force constants to given forces (20 atoms, 315 three-phonon q-points): 5.4 min on 16 vCPUs (AMD EPYC).", "Together these used 13 vCPU-hours."]}}